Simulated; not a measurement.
{"formula": "Li2ZnCl4", "space_group": "Pnma", "property": "band gap", "method": {"name": "HSE06, without phonons or spin–orbit coupling, but for the values that name the coupling", "program": "dft"}, "structure": {"cell": {"a": 12.722, "b": 7.383, "c": 6.082}, "sites": [["Li", "4a", 0, 0, 0], ["Li", "4c", 0.2311, 0.25, 0.4943], ["Zn", "4c", 0.4113, 0.25, 0.9166], ["Cl", "4c", 0.074, 0.25, 0.7462], ["Cl", "4c", 0.411, 0.25, 0.2837], ["Cl", "8d", 0.1657, 0.5071, 0.2509]], "relaxed_in": "r²SCAN", "starting_structure": "a measured one from the Crystallography Open Database"}, "values": {"band_gap_eV": 6.27, "gap_type": "direct", "valence_top_at": "Γ", "conduction_bottom_at": "Γ", "least_direct_gap_eV": 6.27, "band_gap_with_spin_orbit_eV": 6.24}, "ground_state": {"method": "r²SCAN", "program": "dft", "energy_above_hull_meV_per_atom": 0, "band_gap_eV": 5.44, "magnetic_order": "none"}, "notes_on_the_results": {"notes": ["The gap with spin–orbit coupling is HSE06's, less the 0.03 eV that the coupling takes from the gap in r²SCAN on this structure."], "on_the_method": {"known_error": "In our tests on 19 halides to which it gave over 6 eV, HSE06 was 2 eV narrower than the measured gap on average."}}, "run_times": {"this_property": ["HSE06 single point with band energies (28 atoms, 12 k-points, bands at 6 k-points): 26 s on 16 vCPUs (AMD EPYC).", "r²SCAN+SOC single point with band energies (28 atoms, 18 k-points, with a search for the band edges over many further k-points): 27 s on 16 vCPUs (AMD EPYC).", "Together these used 14 vCPU-minutes.", "Of these, the runs added for a study of the band edges with spin–orbit coupling (methods run: r²SCAN+SOC) used 7.2 vCPU-minutes.", "A calculation may also rest on runs that weren't added for it."]}}